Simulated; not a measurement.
{"formula": "BaCu2Se2", "space_group": "Pnma", "property": "point defect", "of": {"defect": "Ni on Cu's site", "site": ["Cu", "4c", 0.0783, 0.25, 0.4572]}, "method": {"name": "r²SCAN supercell at one k-point, searched from several starting structures in PBEsol, corrected for its size, and set against HSE06's band edges", "program": "VASP 6.6.1, with our DFT code for the band edges and the permittivity, and pydefect 0.10.1 for the correction", "known_error": "Twenty-nine levels of Ti to Cu, nearly all in tetrahedral semiconductors, were 0.2 eV from measured ones on average, but both in gaps of over 3.5 eV were 0.8 too high; formation energies were 0.5 eV off for Schottky and Frenkel pairs, nearly all in halides, and a like calculation of neutral oxygen vacancies was 0.8 eV off."}, "notes": ["Where Ni has a partly filled d or f shell, its levels are less sure, since r²SCAN misplaces such a shell.", "The remaining notes are on the crystal's structure and ground state.", "r²SCAN puts Cu's and Ag's filled d levels too high, so such a compound's gap is typically 0.6 to 1.1 eV too narrow, and can close."], "caution": "Some of these results are doubtful; see the notes after them.", "structure": {"cell": {"a": 9.576, "b": 4.198, "c": 10.783}, "sites": [["Ba", "4c", 0.2414, 0.25, 0.1772], ["Cu", "4c", 0.0555, 0.25, 0.8885], ["Cu", "4c", 0.0783, 0.25, 0.4572], ["Se", "4c", 0.341, 0.25, 0.4608], ["Se", "4c", 0.4788, 0.25, 0.8309]], "relaxed_in": "r²SCAN", "starting_structure": "a measured one from the Crystallography Open Database"}, "values": {"host_band_gap_eV": 1.69, "stable_charges": [1, 0, -1], "transition_levels": [{"charges": "+1/0", "above_valence_band_eV": 0.5, "below_conduction_band_eV": 1.19}, {"charges": "0/-1", "above_valence_band_eV": 1.14, "below_conduction_band_eV": 0.55}], "formation_energy_with_fermi_level_at_valence_band_top_eV": {"+1": 0.24, "0": 0.74, "-1": 1.87}, "formation_energy_with_fermi_level_in_mid_gap_eV": 0.74, "growth_for_these_energies": {"favours_the_defect": "most", "chemical_potentials_from_elements_at_0_K_eV": {"Ni": -0.22, "Cu": 0.0}, "in_equilibrium_with": ["elemental Cu", "solid Cu₃Se₂ from the Materials Project", "solid CuNi₂Se₄ from Alexandria"]}, "unpaired_electrons": {"+1": 2, "0": 1, "-1": 0}, "capture_of_a_carrier": {"charge_before": -1, "captures": "hole", "zero_phonon_line_eV": 1.14, "relaxation_energy_eV": 0.17, "mean_phonon_energy_meV": 15, "huang_rhys_factor": 11.8, "classical_barrier_to_nonradiative_capture_eV": 1.35, "emission_peak_if_radiative_eV": 0.97, "emission_width_at_300_K_eV": 0.23}}, "ground_state": {"method": "r²SCAN", "program": "our DFT code", "energy_above_hull_meV_per_atom": 1, "magnetic_order": "none"}, "notes_on_the_results": {"notes": ["Charges from +3 to −1 were calculated, in a supercell of 60 atoms whose images lie 9.6 Å apart. There, at one mean-value k-point, away from Γ, VASP relaxed 24 defect structures with PBEsol, and then, with r²SCAN, the best at each charge that the defect held. A relaxation stops, often at its first step in the second functional, once it is predicted to gain under 4 meV more in the first or 8 meV in the second, and that gain is counted. One that runs out of steps may have up to 50 meV left. The size correction (after Kumagai and Oba) uses a static permittivity of 15.8 to 17.5 by axis. Of two sites it is on the one that is lowest at a charge of +1, by 0.10 eV in PBEsol. Its other charges were started only there, and on another site its levels may differ.", "Aligned by the mean electrostatic potential, HSE06's valence-band top lies 0.58 eV below r²SCAN's, and its conduction-band bottom 0.12 eV above r²SCAN's, whose gap is 0.98 eV with the supercell's settings. Unless it is said below, a deep level stays put while those edges move, so its depth changes by that edge's shift.", "At a charge of +1, with two unpaired electrons and 58% of the atoms' spin on one Ni, it has 4 Se at 2.44 to 2.49 Å and 2 Cu at 2.73 to 2.76 Å, where Cu had 4 Se at 2.48 to 2.56 Å and 2 Cu at 2.74 Å. At a charge of 0, with one unpaired electron and 79% of the atoms' spin on one Ni, it has 4 Se at 2.43 to 2.58 Å and 2 Cu at 2.68 Å, where Cu had 4 Se at 2.48 to 2.56 Å and 2 Cu at 2.74 Å. At a charge of −1, it has 4 Se at 2.41 to 2.56 Å and 2 Cu at 2.61 Å, where Cu had 4 Se at 2.48 to 2.56 Å and 2 Cu at 2.74 Å.", "At a charge of −1 the defect can capture a hole from the valence-band top, which frees 1.14 eV. The atoms then move, by 2.2 amu^½ Å in mass-weighted distance, and give 0.17 eV to phonons, so the emission peaks at 0.97 eV. Of that relaxation, 0.09 eV is the correction for the cell's size, mostly for the ions' polarisation beyond it. The motion and its forces are only those within the cell. By the forces that set off that motion, the phonons' mean energy is 15 meV, and so the Huang–Rhys factor is 12. That makes the band 0.12 eV wide at half its height in the cold, and 0.23 eV at 300 K. The two states' parabolas cross 1.3 eV up, which is the classical barrier to capture without light. Any error in HSE06's gap passes into these energies. Stiff modes rule the phonons' mean energy, so the Huang–Rhys factor is a lower bound. This isn't the light of a transition within Ni's own d or f shells, which wasn't calculated. In our tests in GaN, this method's emission peaks were 0.15 to 0.9 eV too low.", "With the Fermi level at the valence-band top, the formation energy is 2.63 eV at a charge of +3. By these runs that charge is never stable, and in a larger cell the defect may not keep it.", "The level (+1/0) lies inside r²SCAN's own valence band, and would leave the gap if it moved with that edge to HSE06's. Only the nearest neighbours are listed, so longer bonds may be left out.", "The remaining notes are on the crystal's structure and ground state.", "An estimate puts this formula's other structure higher. It rests on a stored DFT result in our DFT code's r²SCAN+D3, shifted by a fit to the scale of our DFT code's r²SCAN. Only the shift depends on a structure that a learned potential relaxed."]}, "run_times": {"this_property": ["Our DFT code, r²SCAN single point (20 atoms, 24 k-points): 17 s on 4 vCPUs (AMD EPYC).", "Our DFT code, HSE06 single point (20 atoms, 63 k-points): 2.5 min on 32 vCPUs (AMD EPYC).", "Our DFT code, r²SCAN single point with band energies (20 atoms, 63 k-points, bands at 4 k-points): 33 s on 4 vCPUs (AMD EPYC).", "Our DFT code, r²SCAN DFPT Γ-point phonons, permittivity and Born charges with their ground state (20 atoms, 60 k-points, 220-point k-mesh for the density and further k-points of its own for the field's response): 11 min on 16 vCPUs (AMD EPYC).", "pydefect, finite-size charge corrections, 25 runs: 2 to 4 s each on 4 vCPUs, summing to 68 s.", "Its runs, timed or not, include those on the perfect crystal, and any on an element, but not those behind its hull of competing phases."]}}